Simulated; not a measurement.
{"formula": "La2PdZn4Ge3", "space_group": "P-4m2", "property": "Bader charges", "method": {"name": "r²SCAN, with Bader's analysis of the density", "program": "our DFT code", "known_error": "In our tests on over 100 crystals, our DFT code's and VASP's mean charges of an element differed by 0.01 e in the median, and by about 0.3 e at most, in perchlorates, where our DFT code's match a calculation with all the electrons."}, "notes": ["Sites are numbered by element in the order of the structure's list, and are given only where an element's atoms differ by 0.05 e or more.", "A Bader charge is not an oxidation state: in a salt it's usually smaller, and in an alloy it also counts how the atoms share the space.", "Our own script averages the atoms' charges, and gives any maximum of the density on a bond between two like atoms of a non-metal or metalloid to those atoms.", "Electrons between the atoms, as in an electride, count as an atom's unless the density has a maximum there."], "values": {"mean_charges_e": {"La": 1.52, "Pd": -0.84, "Zn": 0.07, "Ge": -0.83}, "charges_of_unlike_sites_e": {"Zn1": 0.13, "Zn2": 0.12, "Zn3": 0.01, "Ge1": -0.53, "Ge2": -0.98}, "mean_basin_volumes_Å3": {"La": 22.5, "Pd": 21.2, "Zn": 15.2, "Ge": 22.3}}, "structure": {"cell": {"a": 4.291, "c": 10.534}, "sites": [["La", "2g", 0, 0.5, 0.2476], ["Pd", "1a", 0, 0, 0], ["Zn", "1c", 0.5, 0.5, 0.5], ["Zn", "1d", 0, 0, 0.5], ["Zn", "2g", 0, 0.5, 0.8728], ["Ge", "1b", 0.5, 0.5, 0], ["Ge", "2g", 0, 0.5, 0.6375]], "relaxed_in": "r²SCAN", "starting_structure": "a calculated one from the Alexandria database"}, "ground_state": {"method": "r²SCAN", "program": "our DFT code", "energy_above_hull_meV_per_atom": 51, "magnetic_order": "none"}, "run_times": {"this_property": ["Our DFT code, r²SCAN single point with Bader charges (10 atoms, 432 k-points): 43 s on 4 vCPUs (AMD EPYC)."]}}